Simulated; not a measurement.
{"formula": "Ba3SrNb2O9", "space_group": "P6_3/m", "property": "refractive index and optical absorption", "method": {"name": "r²SCAN by independent particles, moved to HSE06's gap, without excitons, local fields, phonons or spin–orbit coupling", "program": "dft", "known_error": "In our tests on 54 crystals with direct gaps over 1.2 eV, it missed the refractive index measured below the gap by 3% on average, while Abbe numbers were about a quarter too high, and absorption near the edge was often only half the measured."}, "notes": ["The onsets share the error of HSE06's gap. In our tests on 35 oxides of early transition metals to which it gave over 4 eV, HSE06's gap was always wider than the measured one, mostly an edge of absorption, by 1.0 eV on average.", "The remaining notes are on the crystal's structure and ground state.", "In a wide-gap oxide of Ti, V, Nb, Ta, Mo or W, the gap in r²SCAN is typically 0 to 15% below the measured edge of absorption, by our tests."], "structure": {"cell": {"a": 6.077, "c": 15.499}, "sites": [["Ba", "2a", 0, 0, 0.25], ["Ba", "4f", "1/3", "2/3", 0.122], ["Sr", "2b", 0, 0, 0], ["Nb", "4f", "1/3", "2/3", 0.654], ["O", "6h", 0.4754, 0.0425, 0.25], ["O", "12i", 0.1156, 0.354, 0.5993]], "relaxed_in": "r²SCAN", "starting_structure": "a measured one from the Crystallography Open Database"}, "values": {"refractive_index_at_long_wavelengths": 1.96, "electronic_permittivity": 3.85, "refractive_index_at_589_nm": 2.0, "refractive_index_at_589_nm_by_polarisation": {"across c": 2.03, "along c": 1.95}, "birefringence_at_long_wavelengths": 0.072, "birefringence_at_589_nm": 0.078, "abbe_number": 35, "onset_of_direct_absorption_at_1_per_μm_eV": 5.26, "onset_above_band_gap_eV": 0.08, "onset_of_direct_absorption_at_10_per_μm_eV": 5.81, "direct_absorption_at_589_nm_per_μm": 0, "efficiency_of_an_ideal_solar_cell_0.5_μm_thick_by_direct_absorption_percent": 0.0}, "ground_state": {"method": "r²SCAN", "program": "dft", "energy_above_hull_meV_per_atom": 0, "magnetic_order": "none"}, "notes_on_the_results": {"notes": ["Every transition is moved up by 1.07 eV, which makes the least direct gap 5.19 eV, as in HSE06. That is also its band gap, to within 0.02 eV.", "The transition across r²SCAN's least direct gap, at Γ, is forbidden or nearly so: its Kane energy 2|p|²/m is under 0.01 eV. The first transition at that point whose mean Kane energy is 1 eV or more lies 0.80 eV higher.", "Some polarisation reaches 1 per μm at 5.26 eV, and at 5.45 eV all of them do, a spread of 0.19 eV. By axis, it is first reached at 5.26 eV across c and 5.45 eV along c.", "Up to 12 eV, the mean ε₂, smoothed, has peaks of 4.7 at 6.2 eV, 4.8 at 6.8 eV, 5.5 at 8.5 eV and 4.9 at 10.5 eV."]}, "run_times": {"this_property": ["HSE06 single point with band energies (30 atoms, 18 k-points, bands at 5 k-points): 38 s on 16 vCPUs (AMD EPYC).", "r²SCAN single point with independent-particle optics, 2 runs (30 atoms, 50 k-points): 31 s (1 k-point for the optics, 116 empty bands) and 16 min (161 empty bands) on 4 vCPUs (AMD EPYC).", "Together these used 75 vCPU-minutes."]}}